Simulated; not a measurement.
{"material": "amorphous Si₀.₇Zr₀.₃O₂ on Si", "family": "amorphous insulators on silicon, germanium and other cubic channels", "design": {"channel": "Si", "host": "Si", "guest": "Zr", "share": 0.3, "nitrogen": 0}, "what": "one cell of amorphous Si₀.₇Zr₀.₃O₂", "formula": "Zr11O74Si26", "method": "Quenched from the melt with the learned potential PET-MAD, which also gave the vibrations, and relaxed with its cell in r²SCAN (our DFT code). The gap with vibrations is from one snapshot, so its difference from the gap at rest is noisy. A gap is at Γ. It passes over one filled level for every 20 anions, and up to as many empty ones that are spread over fewer than ten atoms. The optical permittivity is from r²SCAN in VASP.", "check_against_measurements": {"summary": "This method failed its check, against internal photoemission from one group on 12 channels and photoemission from seven groups on silicon. Between channels, a change in the insulator's conduction edge over the channel's valence edge was 0.68 eV off (root mean square), where 0.5 was allowed and predicting no change gives 0.70. A change of insulator was 0.69 eV off for electrons, against 0.64, and 0.87 for holes, against 0.92. Without silica, both were about twice as far off as predicting no change. Against internal photoemission, the conduction edges of insulators other than silica lay 0.5 eV too low on silicon, on average, and 0.5 eV too high on germanium. Barriers for holes were 0.7 eV too high on average, and Al₂O₃'s and HfO₂'s on silicon 0.9 to 2.3 eV too high. Nine of the alloy channels weren't compared, SiGe among them. The channel's gap, which the barrier for electrons subtracts, is unchecked, as are the density, the permittivity and the bonds.", "properties": {}}, "caveats": ["By our own rule, a cell is partly crystallised if its cations' strongest Bragg peak is over half a perfect crystal's. Glassy ones have 0.15 to 0.4 of it, and some lie between.", "The hybrid's gaps of these glasses can miss those of real films by about 2 eV either way. Silica's is 9.9 eV against a measured 8.9 (Afanas'ev and Stesmans, 2000)."], "quench_ps": 13.8, "partly_crystallised": false, "density_g_cm3": 2.906, "optical_permittivity_zz": 2.623, "gap_ev": {"r2scan": 4.947, "hse06": 6.056, "dielectric_dependent_pbe0": 8.162, "dielectric_dependent_pbe0_with_vibrations": 8.13}, "cations": {"Si": {"anions_around": 4.0, "median_bond_angstrom": 1.622}, "Zr": {"anions_around": 5.727, "median_bond_angstrom": 2.05}}, "largest_force_left_ev_angstrom": 0.029, "structure_from_learned_potential": {"lattice_angstrom": [[11.938, 0.0, 0.0], [0.0, 11.938, 0.0], [0.0, 0.0, 11.938]], "sites_fractional": [["O", 0.1154, 0.1245, 0.0009], ["O", 0.1211, 0.8665, 0.2194], ["O", 0.6962, 0.3755, 0.9265], ["O", 0.5228, 0.3433, 0.4064], ["Si", 0.2119, 0.049, 0.5924], ["Si", 0.7332, 0.1584, 0.6207], ["Si", 0.8859, 0.2852, 0.2012], ["Si", 0.7683, 0.4331, 0.0246], ["O", 0.3468, 0.222, 0.0564], ["O", 0.0761, 0.0648, 0.5881], ["O", 0.9235, 0.39, 0.747], ["Si", 0.5456, 0.4994, 0.6393], ["O", 0.6839, 0.0316, 0.6211], ["O", 0.9159, 0.9353, 0.6513], ["O", 0.6488, 0.4496, 0.5625], ["Zr", 0.5861, 0.2797, 0.8359], ["Si", 0.454, 0.7517, 0.3156], ["O", 0.897, 0.0822, 0.0365], ["O", 0.2756, 0.051, 0.4749], ["Si", 0.4078, 0.3583, 0.4821], ["O", 0.7935, 0.9686, 0.851], ["Si", 0.9648, 0.38, 0.8759], ["O", 0.7911, 0.7832, 0.7356], ["Si", 0.4956, 0.7375, 0.5621], ["O", 0.3762, 0.0108, 0.2006], ["O", 0.8833, 0.6722, 0.8998], ["Si", 0.994, 0.175, 0.0117], ["O", 0.6873, 0.5365, 0.0556], ["O", 0.5916, 0.0981, 0.2865], ["O", 0.9282, 0.3395, 0.3147], ["O", 0.0848, 0.4468, 0.4143], ["O", 0.4941, 0.6961, 0.4338], ["O", 0.5604, 0.9321, 0.7806], ["Si", 0.6483, 0.3518, 0.4702], ["O", 0.7192, 0.359, 0.3576], ["O", 0.807, 0.1678, 0.2166], ["O", 0.036, 0.5517, 0.639], ["O", 0.4339, 0.4509, 0.5779], ["O", 0.5561, 0.4566, 0.7666], ["Si", 0.9179, 0.4844, 0.6508], ["Zr", 0.5708, 0.5374, 0.9314], ["Zr", 0.9834, 0.9072, 0.3293], ["O", 0.6729, 0.6343, 0.8453], ["O", 0.1593, 0.7287, 0.6538], ["O", 0.3444, 0.8266, 0.3421], ["O", 0.4547, 0.6561, 0.9743], ["O", 0.8696, 0.948, 0.2134], ["O", 0.503, 0.9083, 0.0158], ["Zr", 0.3102, 0.5723, 0.1473], ["O", 0.8976, 0.4257, 0.5284], ["Zr", 0.6375, 0.9871, 0.9175], ["Si", 0.1653, 0.588, 0.6414], ["O", 0.2546, 0.7355, 0.0851], ["O", 0.4328, 0.6581, 0.2217], ["O", 0.229, 0.5417, 0.752], ["O", 0.0903, 0.4285, 0.8807], ["O", 0.235, 0.927, 0.0294], ["Zr", 0.2546, 0.9659, 0.333], ["Si", 0.7926, 0.6621, 0.795], ["O", 0.5509, 0.8376, 0.2701], ["Zr", 0.2494, 0.0934, 0.0965], ["Si", 0.8178, 0.0458, 0.1398], ["Si", 0.3999, 0.1632, 0.6465], ["O", 0.2195, 0.5618, 0.2883], ["O", 0.5666, 0.8516, 0.5748], ["O", 0.9485, 0.0487, 0.4123], ["Zr", 0.5384, 0.9753, 0.187], ["O", 0.5897, 0.1376, 0.9257], ["O", 0.9593, 0.2479, 0.9036], ["O", 0.0263, 0.2484, 0.4855], ["Si", 0.4304, 0.3271, 0.07], ["Si", 0.2094, 0.4964, 0.4051], ["O", 0.3098, 0.8071, 0.8179], ["O", 0.3029, 0.3977, 0.4087], ["Si", 0.1711, 0.5374, 0.88], ["O", 0.3878, 0.2376, 0.5345], ["O", 0.1749, 0.0858, 0.2398], ["O", 0.3807, 0.4251, 0.1477], ["Si", 0.9813, 0.3659, 0.4365], ["Si", 0.8667, 0.8913, 0.7691], ["O", 0.5444, 0.6349, 0.6357], ["Si", 0.9741, 0.128, 0.5184], ["Si", 0.5689, 0.965, 0.6495], ["Si", 0.0016, 0.739, 0.911], ["O", 0.9895, 0.2594, 0.1212], ["O", 0.2104, 0.922, 0.6501], ["O", 0.041, 0.7907, 0.0313], ["O", 0.8656, 0.1532, 0.5934], ["Si", 0.1563, 0.832, 0.0926], ["O", 0.1235, 0.9038, 0.4352], ["O", 0.8927, 0.4489, 0.9703], ["Zr", 0.038, 0.8567, 0.5733], ["O", 0.6949, 0.0074, 0.0943], ["O", 0.6703, 0.2281, 0.5213], ["O", 0.4642, 0.0462, 0.6186], ["O", 0.9865, 0.8445, 0.8251], ["Si", 0.273, 0.8066, 0.6894], ["O", 0.3699, 0.7666, 0.6075], ["O", 0.9411, 0.8026, 0.4518], ["O", 0.0985, 0.6535, 0.875], ["O", 0.7064, 0.2235, 0.7344], ["Zr", 0.6401, 0.2488, 0.2549], ["O", 0.8278, 0.5747, 0.6953], ["O", 0.5434, 0.2834, 0.134], ["Zr", 0.3765, 0.8007, 0.9718], ["O", 0.4571, 0.2328, 0.743], ["O", 0.4758, 0.3815, 0.9532], ["O", 0.2246, 0.5682, 0.5219], ["O", 0.2482, 0.5341, 0.9875], ["O", 0.7864, 0.3571, 0.1397], ["O", 0.271, 0.1309, 0.6804]]}, "structure_after_r2scan": {"lattice_angstrom": [[12.019, 0.024, 0.373], [0.024, 12.28, -0.059], [0.373, -0.059, 11.309]], "sites_fractional": [["O", 0.137, 0.1356, 0.977], ["O", 0.1073, 0.8847, 0.2194], ["O", 0.7084, 0.2926, 0.9473], ["O", 0.5447, 0.3211, 0.4323], ["Si", 0.1985, 0.0486, 0.6078], ["Si", 0.7277, 0.1385, 0.6536], ["Si", 0.8928, 0.2825, 0.1937], ["Si", 0.7566, 0.395, 0.0152], ["O", 0.3336, 0.2692, 0.099], ["O", 0.0713, 0.0892, 0.6159], ["O", 0.96, 0.3936, 0.7237], ["Si", 0.5455, 0.5164, 0.6306], ["O", 0.6818, 0.0362, 0.5804], ["O", 0.9215, 0.9229, 0.637], ["O", 0.6549, 0.46, 0.5599], ["Zr", 0.568, 0.2337, 0.8819], ["Si", 0.4458, 0.7914, 0.2916], ["O", 0.9238, 0.0734, 0.024], ["O", 0.2588, 0.0621, 0.4777], ["Si", 0.4177, 0.3542, 0.491], ["O", 0.8012, 0.9353, 0.8565], ["Si", 0.9709, 0.3667, 0.8619], ["O", 0.7978, 0.7631, 0.7212], ["Si", 0.497, 0.7485, 0.5338], ["O", 0.3725, 0.0349, 0.1914], ["O", 0.8712, 0.6825, 0.916], ["Si", 0.0099, 0.1713, 0.9884], ["O", 0.6699, 0.4928, 0.0326], ["O", 0.5983, 0.109, 0.2829], ["O", 0.9424, 0.3443, 0.3021], ["O", 0.1112, 0.4161, 0.4087], ["O", 0.4848, 0.7126, 0.3974], ["O", 0.5679, 0.9332, 0.7559], ["Si", 0.661, 0.337, 0.5101], ["O", 0.7462, 0.302, 0.4037], ["O", 0.8188, 0.1668, 0.2089], ["O", 0.0327, 0.5837, 0.6342], ["O", 0.4387, 0.4564, 0.577], ["O", 0.5439, 0.4873, 0.7677], ["Si", 0.9276, 0.4967, 0.6462], ["Zr", 0.5464, 0.5425, 0.9334], ["Zr", 0.9675, 0.9138, 0.3389], ["O", 0.6619, 0.6474, 0.8653], ["O", 0.1793, 0.723, 0.6544], ["O", 0.3346, 0.8548, 0.3418], ["O", 0.4253, 0.6567, 0.9615], ["O", 0.8658, 0.9525, 0.2131], ["O", 0.5169, 0.8993, 0.0028], ["Zr", 0.3099, 0.5986, 0.1297], ["O", 0.9116, 0.4487, 0.5141], ["Zr", 0.6424, 0.9822, 0.8981], ["Si", 0.1679, 0.589, 0.6419], ["O", 0.2273, 0.7413, 0.0727], ["O", 0.4162, 0.7251, 0.1737], ["O", 0.2166, 0.5305, 0.7538], ["O", 0.0868, 0.4167, 0.8999], ["O", 0.2403, 0.9367, 0.0342], ["Zr", 0.2381, 0.9828, 0.3289], ["Si", 0.7855, 0.6587, 0.8089], ["O", 0.5431, 0.8774, 0.2551], ["Zr", 0.2575, 0.121, 0.0917], ["Si", 0.8287, 0.0471, 0.1281], ["Si", 0.3968, 0.1525, 0.654], ["O", 0.2365, 0.5555, 0.2845], ["O", 0.5734, 0.8565, 0.538], ["O", 0.9433, 0.0534, 0.4288], ["Zr", 0.5373, 0.0097, 0.1628], ["O", 0.5381, 0.1093, 0.9846], ["O", 0.9715, 0.2358, 0.8732], ["O", 0.0031, 0.2502, 0.4946], ["Si", 0.4365, 0.3533, 0.0944], ["Si", 0.2274, 0.4796, 0.3987], ["O", 0.3123, 0.8177, 0.8201], ["O", 0.3314, 0.3927, 0.3964], ["Si", 0.159, 0.5263, 0.8905], ["O", 0.3767, 0.2464, 0.5573], ["O", 0.1662, 0.1025, 0.2324], ["O", 0.4257, 0.4819, 0.1273], ["Si", 0.9895, 0.3639, 0.4308], ["Si", 0.8708, 0.8681, 0.7567], ["O", 0.5432, 0.6456, 0.6045], ["Si", 0.9681, 0.1303, 0.5406], ["Si", 0.5698, 0.9668, 0.6177], ["Si", 0.9958, 0.7348, 0.9112], ["O", 0.9917, 0.2623, 0.096], ["O", 0.1978, 0.9186, 0.652], ["O", 0.034, 0.8153, 0.0164], ["O", 0.8593, 0.1482, 0.6315], ["Si", 0.1463, 0.8484, 0.0842], ["O", 0.11, 0.9118, 0.4449], ["O", 0.8743, 0.4268, 0.9461], ["Zr", 0.0404, 0.8222, 0.5719], ["O", 0.7096, 0.0194, 0.0755], ["O", 0.6666, 0.2536, 0.6201], ["O", 0.4648, 0.0469, 0.5964], ["O", 0.9932, 0.8129, 0.7932], ["Si", 0.276, 0.8152, 0.6877], ["O", 0.3774, 0.787, 0.5953], ["O", 0.9452, 0.7854, 0.4435], ["O", 0.0823, 0.6359, 0.8947], ["O", 0.6853, 0.1226, 0.7923], ["Zr", 0.6499, 0.2532, 0.2694], ["O", 0.8256, 0.5578, 0.719], ["O", 0.5358, 0.3057, 0.1699], ["Zr", 0.3774, 0.8119, 0.9807], ["O", 0.4591, 0.2037, 0.761], ["O", 0.4859, 0.367, 0.9558], ["O", 0.2312, 0.5536, 0.5193], ["O", 0.2403, 0.524, 0.9947], ["O", 0.7858, 0.3552, 0.1521], ["O", 0.2733, 0.1113, 0.7003]]}, "run_times": ["r²SCAN and HSE06 on the channel's crystal in our DFT code (8 atoms): 26 s on 16 vCPUs (Intel Xeon).", "melt, quench and vibrations of the glass with PET-MAD, 6 runs (111 atoms): 1,100 to 2,789 s each on 4 vCPUs (AMD EPYC, Intel Xeon).", "r²SCAN relaxation of the glass in our DFT code, 6 runs (111 atoms): 137 to 367 s each on 16 vCPUs (AMD EPYC, Intel Xeon).", "levels of the glass in our DFT code, once with HSE06 and twice with dielectric-dependent PBE0, 6 runs (111 atoms): 236 to 490 s each on 16 vCPUs (AMD EPYC, Intel Xeon).", "melt and quench of the insulator on the channel with PET-MAD, 10 runs (224 atoms): 1,197 to 2,901 s each on 16 vCPUs (AMD EPYC, Intel Xeon).", "r²SCAN relaxation of the stack in our DFT code, 10 runs (224 atoms): 91 to 194 s each on 16 vCPUs (AMD EPYC, Intel Xeon)."]}